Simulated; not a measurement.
{"formula": "La8MgHf4O20", "space_group": "Pm", "property": "electric field gradients and quadrupole couplings", "method": {"name": "r²SCAN", "program": "dft", "known_error": "In our tests on 74 crystals, 83 quadrupole couplings of various elements lay typically 10% from the measured ones, and within 25% four times in five, though small ones can be far off."}, "notes": ["The gradients are for atoms at rest. Vzz is the tensor's principal value of largest size. A coupling is the size of eQVzz/h, for the isotope's tabulated quadrupole moment Q (Stone, IAEA, INDC(NDS)-0833, 2021). A site's number counts its element's sites in the structure's order.", "Spin–orbit coupling is left out, which can move the gradients at and beside Hf. In our tests it moved some heavy elements' by next to nothing, and Bi's in Bi₂Se₃ by over half.", "The remaining notes are on the crystal's structure and ground state.", "The gap in r²SCAN is typically 20 to 30% too narrow, by our tests."], "caution": "Some of these results are doubtful; see the notes after them.", "structure": {"cell": {"a": 11.243, "b": 3.935, "c": 11.992, "beta": 91.1}, "sites": [["La", "1a", 0, 0, 0], ["La", "1a", 0.0176, 0, 0.3407], ["La", "1a", 0.491, 0, 0.6284], ["La", "1a", 0.5196, 0, 0.288], ["La", "1b", 0.2413, 0.5, 0.7857], ["La", "1b", 0.258, 0.5, 0.1319], ["La", "1b", 0.7375, 0.5, 0.8166], ["La", "1b", 0.7496, 0.5, 0.4883], ["Mg", "1a", 0.7103, 0, 0.03], ["Hf", "1a", 0.4502, 0, 0.9569], ["Hf", "1a", 0.95, 0, 0.6758], ["Hf", "1b", 0.3066, 0.5, 0.4457], ["Hf", "1b", 0.7876, 0.5, 0.193], ["O", "1a", 0.116, 0, 0.7222], ["O", "1a", 0.1227, 0, 0.1624], ["O", "1a", 0.3647, 0, 0.8048], ["O", "1a", 0.3606, 0, 0.4527], ["O", "1a", 0.3798, 0, 0.112], ["O", "1a", 0.6158, 0, 0.8872], ["O", "1a", 0.6235, 0, 0.4732], ["O", "1a", 0.8564, 0, 0.1662], ["O", "1a", 0.8666, 0, 0.8272], ["O", "1a", 0.8992, 0, 0.5129], ["O", "1b", 0.1103, 0.5, 0.9628], ["O", "1b", 0.1421, 0.5, 0.3966], ["O", "1b", 0.351, 0.5, 0.6127], ["O", "1b", 0.3898, 0.5, 0.9559], ["O", "1b", 0.3898, 0.5, 0.298], ["O", "1b", 0.6186, 0.5, 0.6585], ["O", "1b", 0.6545, 0.5, 0.2971], ["O", "1b", 0.8033, 0.5, 0.0158], ["O", "1b", 0.8921, 0.5, 0.6733], ["O", "1b", 0.897, 0.5, 0.3251]], "relaxed_in": "r²SCAN", "starting_structure": "a calculated one from the Materials Project"}, "values": {"sites": {"La1": {"Vzz_1e21_V_per_m2": -12.1, "asymmetry": 0.66, "Vzz_axis": "towards a neighbouring O", "isotope": "139La", "quadrupole_coupling_size_MHz": 60.1, "highest_NQR_line_MHz": 12.3}, "La2": {"Vzz_1e21_V_per_m2": 15.9, "asymmetry": 0.55, "Vzz_axis": "at 65° to its shortest bond (to O)", "isotope": "139La", "quadrupole_coupling_size_MHz": 79.3, "highest_NQR_line_MHz": 16.5}, "La3": {"Vzz_1e21_V_per_m2": 15.0, "asymmetry": 0.13, "Vzz_axis": "towards a neighbouring O", "isotope": "139La", "quadrupole_coupling_size_MHz": 74.8, "highest_NQR_line_MHz": 16.0}, "La4": {"Vzz_1e21_V_per_m2": 11.4, "asymmetry": 0.32, "Vzz_axis": "at 70° to its shortest bond (to O)", "isotope": "139La", "quadrupole_coupling_size_MHz": 56.8, "highest_NQR_line_MHz": 12.0}, "La5": {"Vzz_1e21_V_per_m2": -9.32, "asymmetry": 0.94, "Vzz_axis": "along b", "isotope": "139La", "quadrupole_coupling_size_MHz": 46.4, "highest_NQR_line_MHz": 9.01}, "La6": {"Vzz_1e21_V_per_m2": 17.7, "asymmetry": 0.45, "Vzz_axis": "at 74° to its shortest bond (to O)", "isotope": "139La", "quadrupole_coupling_size_MHz": 88.0, "highest_NQR_line_MHz": 18.5}, "La7": {"Vzz_1e21_V_per_m2": -9.27, "asymmetry": 0.47, "Vzz_axis": "towards a neighbouring O", "isotope": "139La", "quadrupole_coupling_size_MHz": 46.2, "highest_NQR_line_MHz": 9.68}, "La8": {"Vzz_1e21_V_per_m2": 6.42, "asymmetry": 0.08, "Vzz_axis": "along c", "isotope": "139La", "quadrupole_coupling_size_MHz": 32.0, "highest_NQR_line_MHz": 6.84}, "Mg": {"Vzz_1e21_V_per_m2": -1.83, "asymmetry": 0.75, "isotope": "25Mg", "quadrupole_coupling_size_MHz": 8.8, "highest_NQR_line_MHz": 2.42}, "Hf1": {"Vzz_1e21_V_per_m2": -29.3, "asymmetry": 0.65, "isotope": "177Hf", "quadrupole_coupling_size_MHz": 2386, "highest_NQR_line_MHz": 488}, "Hf2": {"Vzz_1e21_V_per_m2": -22.5, "asymmetry": 0.92, "isotope": "177Hf", "quadrupole_coupling_size_MHz": 1830, "highest_NQR_line_MHz": 356}, "Hf3": {"Vzz_1e21_V_per_m2": 22.3, "asymmetry": 0.7, "isotope": "177Hf", "quadrupole_coupling_size_MHz": 1819, "highest_NQR_line_MHz": 370}, "Hf4": {"Vzz_1e21_V_per_m2": -34.6, "asymmetry": 0.16, "isotope": "177Hf", "quadrupole_coupling_size_MHz": 2817, "highest_NQR_line_MHz": 602}, "O1": {"Vzz_1e21_V_per_m2": -1.7, "asymmetry": 0.48, "isotope": "17O", "quadrupole_coupling_size_MHz": 1.05, "highest_NQR_line_MHz": 0.303}, "O2": {"Vzz_1e21_V_per_m2": 1.07, "asymmetry": 0.72, "isotope": "17O", "quadrupole_coupling_size_MHz": 0.663, "highest_NQR_line_MHz": 0.183}, "O3": {"Vzz_1e21_V_per_m2": 2.01, "asymmetry": 0.66, "isotope": "17O", "quadrupole_coupling_size_MHz": 1.24, "highest_NQR_line_MHz": 0.349}, "O4": {"Vzz_1e21_V_per_m2": -2.22, "asymmetry": 0.12, "isotope": "17O", "quadrupole_coupling_size_MHz": 1.37, "highest_NQR_line_MHz": 0.411}, "O5": {"Vzz_1e21_V_per_m2": 1.71, "asymmetry": 0.66, "isotope": "17O", "quadrupole_coupling_size_MHz": 1.06, "highest_NQR_line_MHz": 0.297}, "O6": {"Vzz_1e21_V_per_m2": -0.6, "asymmetry": 0.17, "isotope": "17O", "quadrupole_coupling_size_MHz": 0.374, "highest_NQR_line_MHz": 0.112}, "O7": {"Vzz_1e21_V_per_m2": -0.65, "asymmetry": 0.12, "isotope": "17O", "quadrupole_coupling_size_MHz": 0.404, "highest_NQR_line_MHz": 0.121}, "O8": {"Vzz_1e21_V_per_m2": -1.63, "asymmetry": 0.55, "isotope": "17O", "quadrupole_coupling_size_MHz": 1.01, "highest_NQR_line_MHz": 0.287}, "O9": {"Vzz_1e21_V_per_m2": 2.02, "asymmetry": 0.87, "isotope": "17O", "quadrupole_coupling_size_MHz": 1.25, "highest_NQR_line_MHz": 0.337}, "O10": {"Vzz_1e21_V_per_m2": 1.71, "asymmetry": 0.93, "isotope": "17O", "quadrupole_coupling_size_MHz": 1.06, "highest_NQR_line_MHz": 0.283}, "O11": {"Vzz_1e21_V_per_m2": 0.31, "asymmetry": 0.4, "isotope": "17O", "quadrupole_coupling_size_MHz": 0.193, "highest_NQR_line_MHz": 0.056}, "O12": {"Vzz_1e21_V_per_m2": -1.66, "asymmetry": 0.65, "isotope": "17O", "quadrupole_coupling_size_MHz": 1.03, "highest_NQR_line_MHz": 0.289}, "O13": {"Vzz_1e21_V_per_m2": -1.54, "asymmetry": 0.86, "isotope": "17O", "quadrupole_coupling_size_MHz": 0.956, "highest_NQR_line_MHz": 0.259}, "O14": {"Vzz_1e21_V_per_m2": -2.56, "asymmetry": 0.06, "isotope": "17O", "quadrupole_coupling_size_MHz": 1.59, "highest_NQR_line_MHz": 0.475}, "O15": {"Vzz_1e21_V_per_m2": -1.55, "asymmetry": 0.98, "isotope": "17O", "quadrupole_coupling_size_MHz": 0.96, "highest_NQR_line_MHz": 0.255}, "O16": {"Vzz_1e21_V_per_m2": -1.58, "asymmetry": 0.17, "isotope": "17O", "quadrupole_coupling_size_MHz": 0.979, "highest_NQR_line_MHz": 0.292}, "O17": {"Vzz_1e21_V_per_m2": 1.01, "asymmetry": 0.86, "isotope": "17O", "quadrupole_coupling_size_MHz": 0.624, "highest_NQR_line_MHz": 0.169}, "O18": {"Vzz_1e21_V_per_m2": -2.48, "asymmetry": 0.39, "isotope": "17O", "quadrupole_coupling_size_MHz": 1.53, "highest_NQR_line_MHz": 0.447}, "O19": {"Vzz_1e21_V_per_m2": -2.92, "asymmetry": 0.15, "isotope": "17O", "quadrupole_coupling_size_MHz": 1.8, "highest_NQR_line_MHz": 0.539}, "O20": {"Vzz_1e21_V_per_m2": 1.33, "asymmetry": 0.38, "isotope": "17O", "quadrupole_coupling_size_MHz": 0.82, "highest_NQR_line_MHz": 0.24}}}, "ground_state": {"method": "r²SCAN", "program": "dft", "energy_above_hull_meV_per_atom": 76, "magnetic_order": "none"}, "notes_on_the_results": {"notes": ["Where the asymmetry is near 1, Vzz's sign and axis say little.", "The remaining notes are on the crystal's structure and ground state.", "Learned potentials relaxed some other structures of this formula and put them higher, and DFT didn't calculate them, so one may still be lower."]}, "run_times": {"this_property": ["r²SCAN single point with electric field gradients (33 atoms, 84 k-points): 31 s on 16 vCPUs (AMD EPYC)."]}}